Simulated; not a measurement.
{"formula": "C16H24N6O6S2", "space_group": "P-1", "property": "band gap", "method": {"name": "HSE06, without phonons or spin–orbit coupling, but for the values that name the coupling", "program": "dft", "known_error": "In our tests on crystals of molecules or rare-gas atoms, HSE06's gap was 2 to 4.6 eV narrower than our G₀W₀'s and 3.8 narrower than one measured band gap, though 0.3 above one edge of absorption."}, "notes": ["HSE06's band edges were sought on its k-mesh, at points where the ground state's bands lie at or near their edges, and where its own levels pointed to a narrower gap. So a place that symmetry doesn't fix is usually taken from those bands, and is only rough.", "Coordinates of k are in the reciprocal axes of the conventional cell."], "values": {"band_gap_eV": 5.04, "gap_type": "indirect", "valence_top_at": "zone-boundary point k = (0.5, 0, −0.5)", "conduction_bottom_at": "zone-boundary point k = (−0.5, 0.5, 0.5)", "least_direct_gap_eV": 5.17, "least_direct_gap_at": "near k = (0.43, −0.31, 0.33)", "band_gap_with_spin_orbit_eV": 5.04}, "structure": {"cell": {"a": 6.706, "b": 7.653, "c": 10.489, "alpha": 99.16, "beta": 99.96, "gamma": 106.99}, "sites": [["C", "2i", 0.0349, 0.2604, 0.4466], ["C", "2i", 0.0138, 0.5866, 0.4692], ["C", "2i", 0.0731, 0.9934, 0.748], ["C", "2i", 0.1278, 0.9853, 0.2821], ["C", "2i", 0.1183, 0.8569, 0.6656], ["C", "2i", 0.2346, 0.2358, 0.4755], ["C", "2i", 0.2817, 0.0986, 0.3942], ["C", "2i", 0.4492, 0.3762, 0.1276], ["H", "2i", 0.091, 0.4548, 0.63], ["H", "2i", 0.1311, 0.2257, 0.0838], ["H", "2i", 0.193, 0.0809, 0.8358], ["H", "2i", 0.1786, 0.6372, 0.4572], ["H", "2i", 0.1921, 0.459, 0.1518], ["H", "2i", 0.2757, 0.8422, 0.689], ["H", "2i", 0.2529, 0.4278, 0.8385], ["H", "2i", 0.3544, 0.3239, 0.5633], ["H", "2i", 0.3428, 0.7547, 0.9299], ["H", "2i", 0.4364, 0.0789, 0.417], ["H", "2i", 0.3993, 0.0988, 0.0637], ["H", "2i", 0.4617, 0.3422, 0.8101], ["O", "2i", 0.0317, 0.6353, 0.1577], ["O", "2i", 0.1713, 0.8809, 0.0443], ["O", "2i", 0.4078, 0.8301, 0.229], ["N", "2i", 0.2456, 0.3485, 0.1326], ["N", "2i", 0.4085, 0.4523, 0.8332], ["N", "2i", 0.5094, 0.2297, 0.0864], ["S", "2i", 0.1895, 0.8203, 0.1716]], "relaxed_in": "r²SCAN+rVV10", "starting_structure": "a measured one from the Crystallography Open Database"}, "ground_state": {"method": "r²SCAN+rVV10", "program": "dft", "energy_above_hull_meV_per_atom": 132, "band_gap_eV": 4.24, "magnetic_order": "none"}, "notes_on_the_results": {"notes": ["Spin–orbit coupling doesn't change the gap in r²SCAN on this structure, and so is taken not to change HSE06's."]}, "run_times": {"this_property": ["HSE06 single point with band energies (54 atoms, 18 k-points, bands at 8 k-points): 40 s on 16 vCPUs (AMD EPYC).", "r²SCAN single point, 2 runs (54 atoms): 8 s (24 k-points) and 22 s (96 k-points) on 16 vCPUs (AMD EPYC).", "r²SCAN single point with band energies, 3 runs (54 atoms, 24 k-points): from 10 s (bands at 15 k-points) to 27 s (bands at 93 k-points) on 16 vCPUs (AMD EPYC), summing to 51 s.", "r²SCAN+SOC single point with band energies (54 atoms, 24 k-points, with a search for the band edges over many further k-points): 26 s on 16 vCPUs (AMD EPYC).", "Together these used 39 vCPU-minutes.", "Of these, the runs added for a study of the band edges with spin–orbit coupling (methods run: r²SCAN, r²SCAN+SOC) used 29 vCPU-minutes.", "A calculation may also rest on runs that weren't added for it."]}}